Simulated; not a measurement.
{"material": "amorphous Si₄₈B₁₈Zn₁₈K₁₆ oxide", "nominal_atomic_percent": {"B": 7.23, "K": 6.43, "O": 59.84, "Si": 19.28, "Zn": 7.23}, "how_its_cells_were_made": "The learned potential PET-MAD-S 1.6 cooled 6 melts of about 100 atoms (starting temperature 4100 to 4400 K) at 110 to 120 K/ps, with its pressure corrected to DFT's, to 45% of their starting temperature, and then to 300 K in a few ps. VASP, in r²SCAN+rVV10 without spin, then relaxed each glass's atoms and volume at 0 K. Springs kept the hot anions from pairing. So fast a quench leaves more disorder than a real glass has, and the composition may really crystallise or unmix.", "caution": "Some of these results are doubtful; see the notes after them.", "cell": "Number 3 of 6. One cell's values scatter about the glass's.", "atoms_in_the_cell": {"B": 7, "K": 7, "O": 61, "Si": 20, "Zn": 7}, "structure": {"method": "A learned potential's quench, last relaxed in r²SCAN+rVV10 by our DFT code.", "cubic_cell_side_angstrom": 11.472, "positions_angstrom": {"B": [[0.49, 2.03, 11.23], [9.27, 3.18, 10.54], [0.5, 4.51, 10.96], [5.15, 6.47, 2.55], [5.69, 10.62, 8.25], [7.85, 11.43, 7.8], [11.03, 11.42, 0.2]], "K": [[6.3, 7.88, 5.87], [4.9, 0.68, 5.02], [6.25, 4.2, 10.56], [0.12, 5.84, 2.96], [2.61, 11.15, 9.52], [11.09, 1.62, 8.0], [1.24, 7.78, 10.55]], "O": [[9.09, 2.45, 5.12], [8.79, 7.35, 4.68], [11.13, 0.93, 4.44], [10.83, 7.21, 7.76], [1.61, 4.49, 10.11], [10.63, 3.34, 3.19], [7.13, 3.07, 2.37], [6.68, 2.28, 6.12], [0.19, 3.35, 0.13], [9.18, 9.85, 3.8], [0.59, 5.7, 5.97], [11.28, 8.38, 4.43], [4.78, 3.29, 3.87], [3.8, 6.88, 2.39], [1.46, 8.16, 6.49], [0.21, 10.22, 0.45], [6.73, 10.32, 2.84], [8.19, 10.93, 9.01], [2.35, 1.16, 4.49], [6.59, 11.11, 7.32], [5.74, 10.6, 0.37], [11.44, 1.11, 0.73], [5.42, 5.16, 2.15], [9.58, 3.15, 9.34], [3.55, 8.74, 10.09], [2.47, 8.43, 4.11], [5.09, 9.45, 7.98], [4.34, 9.48, 2.51], [6.27, 8.36, 10.05], [8.67, 0.74, 7.06], [9.07, 5.72, 2.07], [8.76, 0.49, 2.23], [1.76, 6.28, 8.27], [3.84, 4.64, 8.7], [11.3, 5.65, 11.21], [4.69, 0.55, 2.24], [8.35, 7.97, 8.39], [7.62, 0.29, 4.68], [6.31, 4.91, 7.72], [2.2, 4.11, 4.69], [4.25, 5.84, 6.28], [10.4, 9.57, 8.85], [1.73, 3.82, 7.43], [9.63, 9.16, 6.36], [11.45, 3.13, 5.72], [8.81, 3.33, 0.26], [1.03, 1.58, 10.12], [2.63, 11.24, 0.83], [9.97, 11.39, 10.8], [8.7, 9.0, 10.76], [8.04, 6.4, 10.59], [2.02, 8.75, 1.58], [6.9, 4.83, 4.33], [4.34, 1.29, 11.19], [1.08, 10.82, 2.91], [4.86, 6.98, 8.48], [2.8, 2.39, 1.61], [5.36, 11.37, 9.33], [6.95, 1.37, 10.94], [1.21, 10.46, 5.41], [6.05, 7.25, 3.12]], "Si": [[3.56, 1.1, 1.13], [1.23, 8.88, 5.06], [4.85, 5.56, 7.76], [2.23, 4.76, 8.67], [9.33, 10.23, 9.91], [0.79, 6.84, 7.11], [8.14, 11.0, 3.32], [1.17, 4.17, 5.94], [9.79, 8.45, 7.8], [10.58, 2.46, 4.5], [5.69, 0.43, 10.83], [4.82, 8.38, 9.28], [6.09, 4.01, 3.15], [1.49, 10.31, 1.47], [5.41, 10.56, 1.96], [9.67, 8.66, 4.78], [7.8, 7.85, 9.98], [1.1, 0.2, 4.3], [3.2, 8.36, 2.65], [7.98, 1.46, 5.73]], "Zn": [[7.83, 1.63, 1.1], [6.85, 4.15, 6.12], [9.45, 5.84, 0.22], [7.82, 6.5, 3.27], [9.01, 3.82, 2.32], [4.06, 4.61, 4.99], [2.77, 2.69, 3.43]]}}, "density": {"method": "The volume that VASP's r²SCAN+rVV10 gave after the learned potential's quench.", "known_error": "It was 4% from the measured density (root mean square) in 45 oxide glasses and dense films.", "g_per_cm3": 2.58}, "thermal_conductivity": {"method": "Calculated by the harmonic theory of Allen and Feldman, in r²SCAN+rVV10 without spin, by our plane-wave PAW DFT code. That relaxed the cell's atoms again at its volume, to 0.003 eV/Å, and found its force constants by perturbation theory, at 500 eV and Γ. They were interpolated to 4×4×4 wavevectors, with the long-ranged forces of the Born charges. A mode's diffusivity sums its couplings to the others by the heat flux, and we gave that sum's delta function a Gaussian's standard deviation of 1.3 meV, which is four spacings of the lower half of the modes. The modes have Bose–Einstein statistics, and the structure is frozen at every temperature. Anharmonicity, the long free paths of sound waves, any electrons' heat and a film's interfaces are left out.", "known_error": "It usually reads low, and it failed its check on films. For about 55 bulk oxide glasses at room temperature, it gave a median 0.8 of the measured value, and 0.65 to 1.1 for eight in ten. About a quarter of those were measured as diffusivities, which we multiplied by our own heat capacities. For 19 oxide and nitride films the median was 0.8 too, but that range was 0.5 to 1.6, and it predicted the changes between one laboratory's films no better than assuming none. In–Zn and In–Ga–Zn oxides read 0.45 to 0.75, and no oxide of Hf or Zr could be checked. Other temperatures are nearly unchecked, and the cold values can be much lower still, as Si₃N₄'s was at 100 K.", "at_300_k_w_per_m_k": 0.602, "along_x_y_and_z_at_300_k_w_per_m_k": [0.674, 0.595, 0.536], "by_temperature_w_per_m_k": {"100 K": 0.356, "150 K": 0.452, "200 K": 0.518, "250 K": 0.565, "300 K": 0.602, "400 K": 0.652, "500 K": 0.685, "600 K": 0.707}}, "dielectric_response": {"method": "Perturbation theory in r²SCAN+rVV10 by our DFT code, on a shifted 2×2×2 mesh, with the ions' part from the harmonic modes at Γ. One soft mode can dominate that part in a cell.", "known_error": "These weren't themselves checked against measurements. In 356 oxide cells both constants were a median 2% above those of a method in VASP, whose static constant erred by about 25% against measured oxides. That one was 1.6 to 1.8 times too high for five of nine films with much La or Zr, and only 0.4 to 0.6 of the four highest measured constants, those of Nb₂O₅, SrTa₂O₆, LaLuO₃ and a bismuth borate.", "electronic_dielectric_constant": 2.31, "static_dielectric_constant": 5.81, "mean_born_charges_e": {"B": 2.03, "K": 1.19, "O": -1.61, "Si": 3.13, "Zn": 1.87}}, "notes_on_the_results": {"caution": ["In this cell, as last relaxed in r²SCAN+rVV10 by our DFT code, boron has only two neighbours within 2 Å at 1 of 7 sites. The learned potential's fast quench often leaves such atoms, which a real glass needn't have. In r²SCAN+rVV10, cells with them typically have a harmonic mode at 1,800 to 2,100 cm⁻¹, which cells without them lack."]}, "run_times": ["r²SCAN+rVV10 relaxation, perturbation theory with a field and Allen–Feldman sums in our DFT code (102 atoms): 592 s on 16 vCPUs (AMD EPYC)."]}